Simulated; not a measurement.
{"formula": "Er(OH)2Cl", "space_group": "P2_1/m", "property": "lattice thermal conductivity", "of": {"temperature_K": 300}, "method": {"name": "the phonons' Boltzmann equation with three-phonon, four-phonon and isotope scattering, and wave-like tunnelling between branches, on forces from r²SCAN+rVV10", "program": "Our DFT code, and phono3py 4.13, with our own scripts for the force constants, the four-phonon rates and the isotopes' scattering", "known_error": "In our test of r²SCAN+rVV10 near 300 K on 14 crystals of layers or chains, and none of molecules, it was typically a factor of 1.4 from the measured value, and mostly too high. None of those was a metal or a magnet, or held hydrogen. Our first tests had four-phonon rates from the quartic constants alone. With this record's method, on r²SCAN's or r²SCAN+rVV10's forces from our DFT code, 68 crystals' conductivities near 300 K lay a median of 12% above their measured values, and missed them by a factor of 1.3 on average. Most of those have no molecular ion."}, "notes": ["The conductivity is a mean over directions, for the perfect lattice as it is at 0 K, whether or not that survives to this temperature.", "The force constants were fitted to the forces in 118 randomly displaced supercells, with Born charges found by perturbation theory in our DFT code with r²SCAN.", "Across weak bonds the value is the least sure: in three layered crystals, other random supercells moved it by 11 to 24%, and the ratio of the best direction to the worst by up to 37%.", "The strongest bonds set the cubic forces' share, which says little of a loosely held atom.", "The carriers' medians are weighted by the heat that each mode carries, and that of the free path needn't be the product of the other two. These medians follow whichever modes still carry the heat, so more scattering can raise them.", "The carriers' speed along a direction is only its part that way, and the figures that name no direction are of the mean.", "Branches are counted from the lowest at each wavevector.", "The phonons' mesh has 637 wavevectors, and a listed mode's share of the heat is that of all its equivalent wavevectors together. The modes nearest Γ also stand for the longer waves that the mesh misses, so their shares, and those of the lowest frequencies, depend on the mesh.", "Tunnelling between branches is in the conductivity, and is left out of the shares of the heat and of the medians.", "The 4f levels of Er, which scatter phonons and hold heat in a real crystal, are left out.", "Hydrogen's zero-point motion is large, and its effect on the force constants is left out. In our test, r²SCAN gave LiH 1.5 times its measured conductivity, and NaH 3 times a pressed pellet's.", "Wavevectors q are in the reciprocal axes of the conventional cell.", "Our tests of these vibrations against measurement had no crystal with a partly filled 4f shell in the core.", "The remaining notes are on the crystal's structure and ground state.", "Er is calculated as trivalent, with its 4f electrons held in the core, so their moment and levels are left out. Its PAW file is pslibrary's, regenerated with an added f projector that was set by agreement with VASP.", "The gap in r²SCAN+rVV10 is usually too narrow, but the 4f levels that are left out, above all Pr's and Tb's, can really lie inside a wide gap, and make the real one narrower still."], "values": {"conductivity_W_per_m_K": 5.6, "conductivity_by_axis_W_per_m_K": {"a": 5.2, "b": 8.8, "c": 3.2}, "principal_conductivities_W_per_m_K": [2.6, 5.3, 8.8], "isotopically_pure_conductivity_W_per_m_K": 5.6, "conductivity_in_100_nm_grains_W_per_m_K": 4.0, "conductivity_by_axis_within_one_100_nm_grain_W_per_m_K": {"a": 3.6, "b": 6.7, "c": 1.8}, "frequency_below_which_heat_is_carried_in_100_nm_grains_cm-1": {"50%": 76, "90%": 200}, "percent_of_heat_by_the_lowest_three_branches_in_100_nm_grains": 62, "lattice_thermal_diffusivity_mm2_per_s": 2.3, "isochoric_heat_capacity_MJ_per_m3_K": 2.41, "heat_carriers": {"median_free_path_nm": 26, "median_speed_km_per_s": 2.3, "median_lifetime_ps": 9.9, "percent_of_heat_capacity_that_carries_half_the_heat": 1.4}, "heat_carriers_along_the_best_direction": {"median_speed_km_per_s": 1.9, "median_lifetime_ps": 6.7, "percent_of_heat_capacity_that_carries_half_the_heat": 1.8}, "heat_carriers_along_the_worst_direction": {"median_speed_km_per_s": 1.8, "median_lifetime_ps": 20, "percent_of_heat_capacity_that_carries_half_the_heat": 0.2}, "frequency_below_which_heat_is_carried_cm-1": {"50%": 56, "90%": 167}, "percent_of_heat_by_frequency_cm-1": {"0 to 50": 43, "50 to 100": 28, "100 to 150": 15, "150 to 200": 7, "200 to 250": 0, "250 to 300": 0, "300 to 350": 2, "over 350": 5}, "percent_of_heat_by_branch": {"1": 22, "2": 22, "3": 28, "4": 4, "5": 4, "6": 4, "7 to 36": 15}, "modes_that_carry_the_most_heat": [{"branch": 3, "at": "q = (0, 1/13, 0)", "equivalent_wavevectors": 2, "frequency_cm-1": 39, "speed_km_per_s": 5.3, "lifetime_ps": 47, "percent_of_heat": 4.1}, {"branch": 3, "at": "q = (1/7, 0, 0)", "equivalent_wavevectors": 2, "frequency_cm-1": 34, "speed_km_per_s": 4.2, "lifetime_ps": 41, "percent_of_heat": 2.6}, {"branch": 3, "at": "q = (0, 0, 1/7)", "equivalent_wavevectors": 2, "frequency_cm-1": 31, "speed_km_per_s": 3.9, "lifetime_ps": 49, "percent_of_heat": 2.4}, {"branch": 3, "at": "q = (1/7, 0, −1/7)", "equivalent_wavevectors": 2, "frequency_cm-1": 42, "speed_km_per_s": 4.3, "lifetime_ps": 34, "percent_of_heat": 2.1}, {"branch": 1, "at": "q = (0, 1/13, 1/7)", "equivalent_wavevectors": 4, "frequency_cm-1": 25, "speed_km_per_s": 2.9, "lifetime_ps": 44, "percent_of_heat": 2.0}, {"branch": 3, "at": "q = (1/7, 1/13, 0)", "equivalent_wavevectors": 4, "frequency_cm-1": 54, "speed_km_per_s": 4.7, "lifetime_ps": 14, "percent_of_heat": 1.8}, {"branch": 2, "at": "q = (1/7, 1/13, −1/7)", "equivalent_wavevectors": 4, "frequency_cm-1": 35, "speed_km_per_s": 2.9, "lifetime_ps": 39, "percent_of_heat": 1.8}, {"branch": 3, "at": "q = (1/7, 1/13, −1/7)", "equivalent_wavevectors": 4, "frequency_cm-1": 56, "speed_km_per_s": 4.5, "lifetime_ps": 14, "percent_of_heat": 1.6}], "heat_capacity_weighted_anharmonic_linewidth_percent_of_frequency": 1.8, "cubic_forces_at_classical_thermal_displacements_percent_of_harmonic": 17, "four_phonon_percent_of_heat_carrying_phonons_scattering": 8, "tunnelling_percent_of_conductivity": 4}, "structure": {"cell": {"a": 6.113, "b": 3.544, "c": 6.541, "beta": 106.14}, "sites": [["Er", "2e", 0.2162, 0.25, 0.3892], ["O", "2e", 0.0476, 0.25, 0.6609], ["O", "2e", 0.6044, 0.25, 0.4085], ["H", "2e", 0.1425, 0.25, 0.8067], ["H", "2e", 0.6247, 0.25, 0.2668], ["Cl", "2e", 0.7298, 0.25, 0.9275]], "relaxed_in": "r²SCAN+rVV10", "starting_structure": "a measured one from the Crystallography Open Database"}, "ground_state": {"method": "r²SCAN+rVV10", "program": "our DFT code", "energy_above_hull_meV_per_atom": 0, "magnetic_order_without_4f_moments": "none"}, "notes_on_the_results": {"notes": ["The isotopes' scattering is by Tamura's formula, with each atom's density of modes from our own sum over 27,777 wavevectors, in place of phono3py's widths.", "The four-phonon rates are our own sum of the golden rule. Beside the quartic constants, their amplitude has the cubic ones in second order, which cancel much of the quartic term where stiff bonds swing.", "Resonances, which the three-phonon rates already count, are subtracted from the four-phonon ones, and a rate that then falls below zero is set to zero.", "The direction of the lowest principal value lies 12° from the normal to a and b.", "The conductivity would be 9% higher without four-phonon scattering, and 2% lower in the relaxation-time approximation.", "Our own correction for the longest sound waves, which phono3py's mesh samples poorly, gives 13% of the conductivity.", "The grains' walls are taken to scatter every phonon. The conductivity in grains includes 0.21 W/(m K) of tunnelling, which was calculated again with the walls' scattering added to the modes' widths. The values by axis within one grain include tunnelling.", "Tunnelling isn't calculated again for the mean values without four-phonon scattering and with one isotope of each element, but is held at 0.21 W/(m K).", "By the fitted force constants, the lowest optical mode at Γ is 106 cm⁻¹, moving the atoms mostly along c, with 90% of its kinetic energy on Er; and the lowest mode of the waves that double the cell, at q = (0, 0, 1/2), is 31 cm⁻¹, moving the atoms mostly along a, with 83% of its kinetic energy on Er and 13% on O. Under 40 cm⁻¹ the fit can be off by tens of cm⁻¹, and can hide a weak instability. A mode can be low because its atoms are heavy, so these shares needn't show which atom is held most loosely.", "A separate calculation of its harmonic spectrum, by frozen waves, found no imaginary mode at its own wavevectors."]}, "run_times": {"this_property": ["Drawing of randomly displaced supercells: 2 s on 4 vCPUs (AMD EPYC).", "Our DFT code, r²SCAN+rVV10 single point, 56 runs: from 11 s (36 atoms, 2×2×2 k-mesh) to 20 s (60 atoms, 4 k-points) on 4 vCPUs (AMD EPYC), summing to 14 min.", "Our DFT code, r²SCAN+rVV10 single point, 66 runs: from 4 s (48 atoms, 2×2×2 k-mesh) to 31 s (60 atoms, 2×2×2 k-mesh) on 16 vCPUs, summing to 10 min.", "Our DFT code, r²SCAN DFPT permittivity and Born charges with their ground state (12 atoms, 72 k-points, 288-point k-mesh for the field's response in a reduced basis, 576-point k-mesh for the sum of the electric susceptibility): 57 s on 16 vCPUs (AMD EPYC).", "phono3py and our own script, phonon Boltzmann transport with three-phonon scattering and randomly sampled four-phonon processes, after a fit of force constants to given forces (12 atoms, 637 three-phonon q-points): 40 min on 16 vCPUs (AMD EPYC).", "Together these used 15 vCPU-hours."]}}